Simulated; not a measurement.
{"film": "amorphous In–Zn oxide (In:Zn = 1:3)", "defect": "an oxygen vacancy", "method": "Plane-wave PAW DFT in VASP 6.6.1, with the potentials In_d, Ga_d_GW, Zn, O and H, at 450 eV, in a periodic amorphous cell of about 72 metal atoms, made self-consistent at the one k-point (¼, ¼, ¼). Each run begins with a rough one in PBEsol, which in a charged cell gives a BRMIX warning, as it starts from neutral atoms. Every run is a single point at a structure that r²SCAN relaxed in our DFT code, in a cell that a learned potential had quenched. A defect's structure is a minimum from a search about one site. It needn't be the lowest there, nor its charge the stable one. The cell has one defect for about 100 O, and a uniform background cancels any charge. Its O are matched to the perfect film's by the least movement, which also names any vacant site, and a distance from the defect is from the nearest of that site and its H. r²SCAN and LAK are meta-GGAs, and HSE06 is a screened hybrid. A shift is a core electron's binding energy, as XPS sees it, less its element's mean in the perfect cell. An initial-state shift has no hole, and is that of the depth of r²SCAN's 1s level, for the metals too. A shift with the hole comes from the cost in total energy of taking an electron from one atom's O 1s, In 3d, Ga 2p or Zn 2p shell and out of the cell, while the valence electrons relax, without spin, and the atoms and the other core electrons are held. That cost less the 1s level's depth is set against its mean over eight O, or two atoms of that metal, drawn at random from the perfect cell, and the difference is added to the initial-state shift. A defect's cell is aligned with the perfect one on the levels of the half of the atoms that lie furthest from the defect. The atoms described are any hydroxyl's O, the nearest metal to any H on metal and, where electrons are trapped, the nearby metal or pair of metals whose spheres gain most s electrons in r²SCAN. Beside an H, those must also match the metals that hold the electrons in our DFT code. If that leaves no O or no metal, the most changed one is added, which is that within 4 Å whose 1s level the defect moves most, up or down. In, Ga and Zn count as bonded to O within 2.65, 2.35 and 2.5 Å, and to H within 2.45, 2.2 and 2.25, and H to O within 1.3.", "film's_making": "The film is modelled by 7 cubic, periodic and stoichiometric cells of 153 atoms, with no surface and no hydrogen of their own. A learned potential cooled each from a melt, at 30 K/ps from 1,900 to 700 K, at no pressure. Most compositions were cooled more slowly, but those like this one then tend to crystallise. 3 more of this film's cells were dropped for beginning to crystallise. r²SCAN relaxed the cells to zero pressure, though a cube keeps a shear stress of about 1 GPa, and aged them: it put a vacancy (neutral, and +2) or a proton at each O, or a hydride beside each metal atom, relaxed, undid that and relaxed again, and kept any form that was over 0.04 eV lower with no O–O or metal–metal bond. A wider search can still find lower ones. A sputtered or ALD film isn't made so, and its structure may differ.", "known_errors": "An initial-state shift can have the wrong sign beside a defect: in our first 450 or so defects, r²SCAN's hole added 0.4 to 1.0 eV at a hydroxyl, and took 0.3 to 1.0 eV from a metal with trapped electrons, 0.2 ± 0.1 from a hydride's metal and 0.1 ± 0.2 from an O beside a vacancy. Beside a charged defect that was alone, with no free carriers, the shifts would be roughly 0.2 eV higher for each positive charge and lower for each negative one, which can be 100% of them, and that isn't added. The few drawn atoms leave the zero of the shifts with a hole unsure by about 0.04 eV, or 8% of a shift of 0.5 eV. In five defects' cells, a cutoff of 600 eV or four k-points moved r²SCAN's shifts by at most 0.01 eV, or 2% of their mean size. Between gases, such shifts were within about 5% of those of PySCF with all electrons, though each metal had only two or three gases. No larger cell was tried, and no second code has repeated a film.", "lab_check": "Against hydroxyls' measured O 1s shifts in eight crystalline hydroxides and oxyhydroxides, r²SCAN's were 14% (0.16 eV) off on average, mostly too small, which passes our bar of 25%. LAK's and HSE06's were 12% off. In amorphous InGaZnO₄, ZnGa₂O₄ and ZnAl₂O₄, seven separations of O 1s from a metal's line, less the same in that metal's own oxide, were 92% (0.23 eV) off in r²SCAN, which misses that bar, though the sources themselves scatter by 0.1 to 0.3 eV. The shifts of metal–metal bonds in GaSe and InSe had the right sign and were 33% too small, but are too few for a test. No shift at a vacancy or a hydride was checked.", "series": "XPS shifts: oxygen vacancies in amorphous In–Zn oxide (In:Zn = 1:3)", "cell": {"name": "cell 5, site 93", "atoms_with_no_defect": "In18 Zn54 O81", "side_Å": 12.4, "film's_density_g/cm³": 6.03}, "charge": "+2", "metals_about_the_vacant_site_in_the_perfect_film": "InZn3", "atoms_within_4_Å_of_the_defect_or_described_below,_by_their_numbers_in_this_cell,_xyz_in_Å": "the vacant site: 0.00 0.00 0.00; Zn 70: 1.07 1.07 -1.60; Zn 34: 1.07 1.37 1.37; O 140: 2.02 -0.63 -1.42; O 139: 0.69 2.46 -0.13; In 0: 1.03 -2.32 -0.53; Zn 21: -2.12 -0.54 1.40; O 86: 1.00 -1.95 1.48; O 110: -0.46 0.84 -2.71; O 98: -2.54 -1.74 0.08; O 128: -0.24 -2.31 -2.19; O 115: 2.79 0.65 1.59; O 104: 0.03 1.73 2.92; Zn 69: 3.49 -0.04 -0.21; O 113: -1.44 -0.55 3.16; Zn 38: -0.13 -0.86 -3.58; In 9: -2.29 1.70 -2.37; Zn 45: -1.94 -2.82 -1.44; O 127: -3.24 0.94 1.83; O 84: -2.64 2.78 -0.63; Zn 41: 0.29 -0.28 3.93", "about_this_form": ["A wider search in r²SCAN has since found a lower form at this site and charge."], "atoms": [{"line": "O 1s of atom 139", "is": "the most changed O within 4 Å", "neighbours_(and_how_many_O_each_metal_has)": "Zn at 1.89 Å (3 O), Zn at 2.07 Å (4 O), In at 2.17 Å (6 O), In at 2.26 Å (5 O)", "from_the_defect_Å": 2.56, "in_the_perfect_film": "Zn at 2.04 Å (4 O), Zn at 2.12 Å (5 O), In at 2.14 Å (6 O), In at 2.17 Å (5 O)", "moved_from_there_Å": 0.76, "initial-state_shift_in_r²SCAN_eV": 0.59, "of_which_the_change_from_the_perfect_film_eV": 0.55, "shift_with_the_hole_eV": {"r²SCAN": 0.51, "LAK": 0.54, "HSE06": 0.57}}, {"line": "Zn 2p of atom 34", "is": "the most changed metal within 4 Å", "neighbours": "O at 1.88, 1.89 and 1.90 Å; nearest metal Zn at 2.74 Å", "from_the_defect_Å": 2.22, "in_the_perfect_film": "O at 1.95, 1.96, 1.99 and 2.04 Å; nearest metal Zn at 2.79 Å", "moved_from_there_Å": 0.31, "initial-state_shift_in_r²SCAN_eV": 0.96, "of_which_the_change_from_the_perfect_film_eV": 1.02, "shift_with_the_hole_eV": {"r²SCAN": 0.76, "LAK": 0.74, "HSE06": 0.87}}], "other_atoms_within_4_Å": {"columns": "the atom (and its neighbours), its distance from the defect in Å, its initial-state shift in r²SCAN, and the change in that from the perfect film, in eV", "rows": ["Zn 70 (4 O) 2.20 0.09 0.10", "O 140 (InZn3) 2.55 0.23 0.29", "In 0 (4 O, was 5 O) 2.60 0.51 0.33", "Zn 21 (3 O, was 4 O) 2.60 0.81 0.95", "O 86 (In2Zn) 2.64 0.32 0.49", "O 110 (InZn2, was InZn3) 2.88 -0.10 -0.07", "O 98 (Zn4) 3.08 0.64 0.31", "O 128 (InZn3) 3.19 0.36 0.18", "O 115 (InZn3) 3.28 0.24 0.35", "O 104 (Zn4) 3.39 0.29 0.47", "Zn 69 (4 O) 3.49 -0.07 0.07", "O 113 (Zn4) 3.52 0.11 0.21", "Zn 38 (4 O) 3.69 -0.09 -0.12", "In 9 (5 O) 3.71 -0.12 -0.04", "Zn 45 (4 O) 3.71 0.19 -0.23", "O 127 (Zn4) 3.84 -0.18 0.10", "O 84 (In3Zn) 3.88 0.03 0.02", "Zn 41 (4 O) 3.95 0.08 0.04"]}, "initial-state_shifts_in_r²SCAN_of_the_cell's_80_O": {"mean_change_from_the_perfect_film_of_the_11_within_4_Å_eV": 0.26, "greatest_eV": {"here": 0.8, "at_the_same_sites_in_the_perfect_film": 0.92}, "number_over_+0.8_eV": {"here": 1, "at_the_same_sites_in_the_perfect_film": 1}}, "rough_addition_to_the_shifts_beside_the_defect_if_it_were_alone,_with_no_background_or_free_carriers,_as_a_point_charge_in_the_film's_calculated_static_permittivity_eV": 0.41, "mean_seconds_for_one_hole_on_16_vCPUs,_with_the_last_two_starting_from_r²SCAN's_orbitals": {"the start in PBEsol": 164, "r²SCAN": 268, "LAK": 426, "HSE06": 1772}, "run_times": ["r²SCAN ground state, with core levels and field gradients, in VASP, 2 runs (152 to 153 atoms): 535 to 571 s each on 16 vCPUs (AMD EPYC).", "single points with a core hole in r²SCAN, then LAK, then HSE06, in VASP, 2 runs (152 atoms): 2,268 to 2,997 s each on 16 vCPUs (AMD EPYC, Intel Xeon).", "LAK ground state, with core levels and field gradients, in VASP (152 atoms): 532 s on 16 vCPUs (AMD EPYC).", "HSE06 ground state, with core levels and field gradients, in VASP (152 atoms): 2,187 s on 16 vCPUs (AMD EPYC)."]}